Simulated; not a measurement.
{"fragment": "CHC(C)NH2", "formula": "C3H3N", "face": "Co(0001)", "about": "Part of a network of reactions for the thermal atomic layer deposition of Co on itself. The slab was cut from the crystal at rev-vdW-DF2's lattice (a = 2.478, c = 4.003 Å), and is 6.0 Å thick, with its lowest 50% of atoms held. It's a magnet in rev-vdW-DF2, with up to 1.7 μB on an atom, and the learned potentials that proposed its structures take no spin. In rev-vdW-DF2's tests of this slab with Cl, CO and an adatom, a finer k-mesh than the energies' moved an energy of adsorption by up to 0.02 eV (1.2%), a wider cell (where the site was the same) by 0.01 eV (0.7%), and more held layers by 0.02 eV (0.9%), where the percentages are of those energies' mean size. r²SCAN+rVV10 makes the clean slab a stronger magnet than rev-vdW-DF2 does (1.80 μB an atom against 1.67), and can stand apart on it: counted from CH₄ and H₂, it puts a C atom 0.67 eV higher, against at most 0.13 on the pure metals without spin.", "method": "Plane-wave PAW DFT. rev-vdW-DF2 made the structures and vibrations, from starts that learned potentials proposed, and r²SCAN+rVV10, optB88-vdW and RPBE are single points on those structures. optB88-vdW is close kin to rev-vdW-DF2, so their agreement shows little, and RPBE has no dispersion, so it binds large fragments too weakly. A star marks what is adsorbed. Each fragment is alone in its cell on a clean face, where a film that grows is crowded and rough. Energies are electronic, with no zero-point energy unless they say so. The slab is Co64, with its lowest 32 atoms held, in a cell of 0.85 nm² by 22.5 Å, with a dipole correction. Its k-mesh is 2×2 shifted for structures and 3×3 shifted for energies, which are extrapolated from a Gaussian smearing of 0.2 eV. Each energy had a search for lower electronic states. rev-vdW-DF2's also tested for a magnet, and the other methods have spin only where it found one. Free molecules and solids were relaxed in rev-vdW-DF2 too, in cells and meshes of their own, and each method has one cutoff for them and the slab. Atoms count as bonded within 1.22 times the sum of their covalent radii plus 0.1 Å, and hollows of different stacking aren't told apart. Wavenumbers are with the slab held still, so by the reduced mass the stretch of a bond to one of its atoms is too low, by up to about half where that atom is much the lighter.", "search": "The learned potential PET-MAD relaxed 112 starts, which were made by docking it at random sites. It then tried 64 changes to the lowest. Another learned potential relaxed 144 more starts. DFT relaxed 5 of the proposed structures.", "known_errors": ["Against 9 binding energies of H, O and small molecules on Ru, Rh and Ir, derived from measurements, the mean absolute error was 0.33 eV (29% of the mean size) in rev-vdW-DF2, 0.49 (43%) in r²SCAN+rVV10, 0.33 (29%) in optB88-vdW and 0.29 (25%) in RPBE. In rev-vdW-DF2, all of them were too strong. RPBE's error is mostly that of NH₃ and two alkanes, which it binds too weakly or not at all. In rev-vdW-DF2, 7 differences between them of over 0.2 eV (0.61 on average) were 25% off, and 100% had the right sign. So rev-vdW-DF2 missed our pass mark (0.2 eV and 25%, with differences under 50% off and 85% right in sign). Trends between faces are barely tested. No measured case had a halogen, a precursor or a large ligand, or was on Mo or a compound.", "A random 75 early fragments were searched again, about three times as hard and from another seed. In rev-vdW-DF2 that found a state over 0.1 eV lower (3% of a mean formation energy) in 6 of them, by at most 0.8 eV. The larger ones among them had had about 50 to 65 starts on PET-MAD, where later ones have 112."], "first_starts_that_became_something_else_on_PET-MAD": {"CCHCNH2*": 1}, "formation_energy_eV": {"reaction": "3 CH4(g) + NH3(g) → CHC(C)NH2* + 6 H2(g)", "rev-vdW-DF2": 3.61, "r²SCAN+rVV10": 4.46, "optB88-vdW": 3.7, "RPBE": 5.14, "range": "1.53 eV, 36% of their mean size (0.85 eV without RPBE)", "signs": "agree"}, "in_rev-vdW-DF2": {"bonded": "C to 3 Co (×2); C to 1 Co", "bonds_to_the_slab_Å": {"C1–Co(s)": [1.85, 1.85, 1.93], "C2–Co(s)": [2.19], "C3–Co(s)": [1.95, 2.06, 2.17]}, "own_bonds_Å": {"C1–C2": 1.44, "C2–C3": 1.44, "C3–H4": 1.11, "C2–N5": 1.36, "N5–H6": 1.02, "N5–H7": 1.02}, "bader_charge_e": -0.79, "bader_charges_e": {"C1": -0.54, "C2": 0.44, "C3": -0.42, "H4": 0.03, "N5": -1.09, "H6": 0.39, "H7": 0.4}, "work_function_eV": {"clean": 5.21, "with_it": 4.16}, "d_band_centre_of_the_bonded_atoms_when_clean_eV": -1.39, "moment_of_the_cell_μB": {"clean": 106.89, "with_it": 103.98}, "largest_move_of_a_slab_atom_Å": 0.1, "wavenumbers_cm-1": "78 162 250 301 341 392 438 462 554 579 607 707 944 1034 1057 1301 1395 1582 2833 3446 3562", "poses_and_their_eV_above_it_on_the_structures_mesh": [["C to 3 Co (×2); C to 1 Co", 0.0], ["C to 3 Co (×2); C to 1 Co", 0.15], ["C to 3 Co (×2); C to 1 Co; N to 1 Co", 0.47]], "structure_Å": "C1 0.00 0.00 1.17; C2 0.36 1.04 2.10; C3 1.25 2.01 1.51; H4 1.43 2.90 2.15; N5 -0.20 1.15 3.33; H6 -0.16 2.05 3.81; H7 -1.01 0.57 3.54; Co(s) -1.32 -0.71 0.09; Co(s) 1.24 -0.74 0.01; Co(s) -0.10 1.54 0.02; Co(s) 2.46 1.44 0.09; Co(s) 1.19 3.61 0.04"}, "run_times": ["a search for a fragment's poses with the learned potential PET-MAD (71 atoms): 541 s on 16 vCPUs (Intel Xeon).", "relaxations with a learned potential, and not DFT (71 atoms): 22 s on one shared H100.", "rev-vdW-DF2 relaxation of a slab, 6 runs (64 to 71 atoms): 82 to 820 s each on 16 vCPUs (AMD EPYC, Intel Xeon).", "rev-vdW-DF2 single point on a slab, with a search for lower electronic states, 3 runs (64 to 71 atoms): 138 to 494 s each on 16 vCPUs (AMD EPYC, Intel Xeon).", "r²SCAN+rVV10 single point on a slab, with a search for lower electronic states, 2 runs (64 to 71 atoms): 241 to 264 s each on 16 vCPUs (AMD EPYC).", "optB88-vdW single point on a slab, with a search for lower electronic states, 2 runs (64 to 71 atoms): 209 to 277 s each on 16 vCPUs (AMD EPYC, Intel Xeon).", "RPBE single point on a slab, with a search for lower electronic states, 2 runs (64 to 71 atoms): 124 to 212 s each on 16 vCPUs (AMD EPYC).", "rev-vdW-DF2 force constants of an adsorbate by finite differences in the DFT code, 2 runs (71 atoms): 495 to 565 s each on 16 vCPUs (AMD EPYC, Intel Xeon)."]}